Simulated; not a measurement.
{"material": "La(111) on HfN(001) (rock salt structure)", "family": "metal films on conducting carbides and nitrides", "design": {"metal": "La(111)", "substrate": "HfN(001)"}, "interface": "La(111) on HfN(001) (rock salt structure)", "metal_structure": "fcc", "model": "A clean film on a clean face, at 0 K. It is strained to a common cell with at least six of its atoms to a layer, and never to a smaller one or a multiple of that, even where the two lattices match, so it usually meets the face at many different sites. The work of adhesion is the work to part them, or twice the metal's surface energy if that is less. The contact angle follows from it by the Young–Dupré equation.", "method": "r²SCAN+rVV10 with PAW at 450 eV, in the DFT code. The learned potential PET-MAD searched for the face's reconstruction and the film's placing, and DFT relaxed the lowest that it found, with the ceramic's lower half held and the film's outer layers rigid. There is no dipole correction. Each material's crystal and surface energy, and an insulator's band edges, were calculated once beforehand, and aren't among this design's timed runs.", "check_against_measurements": {"summary": "The work of adhesion was compared with published wetting, mostly read at second hand (Samsonov 1980, Xiao 1996, Nicholas 1998, Frage 2002, and others). Nearly all is of liquid drops, whose works were divided by 0.78, the median ratio of the liquids' measured tensions to the calculated surface energies. Only six pairs on these crystals were scored, too few for a verdict. Changes between Ag, Cu, Co and Ni on TiN were 0.89 J/m² off, against 1.68 for predicting none. The one change of substrate was 2.7 J/m² off, against a single doubtful angle for Co on ZrN, so the least change is supported only for a change of metal. On TiN and TiC, Ag, Cu, Co and Sn came out 0.5 to 1.2 J/m² too high. Pairs that reacted in the laboratory or were disputed were left out, though some are allowed here, such as Co on TiC. The angle was not scored, and the height is unchecked. Those six are all on the rock salt structure. Two that were found later, Cu on Mo₂C and Ag on Ti₂SnC, were missed by 0.1 and 0.2 J/m². The second was calculated to wet fully, so its value is just twice silver's surface energy. The other structures are unchecked, as are films of Sb, Bi and compounds.", "properties": {"work of adhesion": {"bar": "missed, with an error in a change of 1.30 J/m² where at most 0.45 was allowed, on 4 independent changes where 8 were needed", "least_change_taken_as_resolved": "1.5 J/m²"}}}, "caution": "Some of these results are doubtful; see the notes after them.", "work_of_adhesion_J_per_m2": 1.7, "work_to_part_J_per_m2": 2.34, "work_to_part_before_sides_relax_J_per_m2": 3.02, "work_to_part_by_PET_MAD_J_per_m2": 1.65, "given_back_as_sides_relax_J_per_m2": {"film": 0.42, "ceramic": 0.27}, "contact_angle_degrees": 0, "metal_surface_energy_J_per_m2": 0.85, "ceramic_surface_energy_mean_of_both_faces_J_per_m2": 2.04, "first_layer_above_highest_ceramic_atom_angstrom": 2.65, "first_layer_to_nearest_ceramic_atom": {"La–N": {"least_angstrom": 2.75, "mean_angstrom": 2.79, "film_atoms": 7, "film_atoms_near_the_least": 7, "near_means_within_angstrom": 0.35}, "La–Hf": {"least_angstrom": 3.31, "mean_angstrom": 3.37, "film_atoms": 7, "film_atoms_near_the_least": 7, "near_means_within_angstrom": 0.35}}, "in_the_top_angstrom_of_a_cell_of_the_bare_face": "1 N and 1 Hf", "area_angstrom2": 81.5, "film_principal_strains": [-0.0033, -0.0135], "angle_as_laid_between_film_shortest_in_plane_bond_and_face_shortest_repeat_degrees": 0.0, "k_mesh": [4, 2, 1], "structure_relaxed_by_PET_MAD": {"cell_angstrom": [[-6.385, 0.0, 0.0], [-3.193, -12.77, 0.0], [0.0, 0.0, 29.925]], "elements": ["N", "N", "N", "N", "N", "N", "N", "N", "Hf", "Hf", "Hf", "Hf", "Hf", "Hf", "Hf", "Hf", "N", "N", "N", "N", "N", "N", "N", "N", "Hf", "Hf", "Hf", "Hf", "Hf", "Hf", "Hf", "Hf", "N", "N", "N", "N", "N", "N", "N", "N", "Hf", "Hf", "Hf", "Hf", "Hf", "Hf", "Hf", "Hf", "N", "N", "N", "N", "N", "N", "N", "N", "Hf", "Hf", "Hf", "Hf", "Hf", "Hf", "Hf", "Hf", "La", "La", "La", "La", "La", "La", "La", "La", "La", "La", "La", "La", "La", "La", "La", "La", "La", "La", "La", "La", "La", "La", "La", "La", "La", "La", "La", "La"], "positions_angstrom": [[-4.789, -7.982, 5.5], [-4.789, -4.789, 5.5], [-4.789, -1.597, 5.5], [-7.982, -7.982, 5.5], [-1.596, -4.789, 5.5], [-1.596, -1.597, 5.5], [-4.789, -11.175, 5.5], [-7.982, -11.175, 5.5], [-6.385, -9.578, 5.663], [-6.385, -6.386, 5.663], [-6.385, -3.193, 5.663], [-3.192, -9.578, 5.663], [-3.192, -6.386, 5.663], [-3.192, -3.193, 5.663], [-3.192, -0.0, 5.663], [-6.385, -0.0, 5.663], [-6.385, -9.578, 7.816], [-6.385, -6.385, 7.816], [-6.385, -3.193, 7.816], [-3.193, -9.578, 7.816], [-3.193, -6.385, 7.816], [-3.193, -3.193, 7.816], [-3.193, 0.0, 7.816], [0.0, 0.0, 7.816], [-4.789, -7.982, 7.816], [-4.789, -4.789, 7.816], [-4.789, -1.596, 7.816], [-7.982, -7.982, 7.816], [-1.596, -4.789, 7.816], [-1.596, -1.596, 7.816], [-4.789, -11.174, 7.816], [-7.982, -11.174, 7.816], [-4.786, -7.975, 10.166], [-4.786, -4.79, 10.165], [-4.788, -1.597, 10.132], [-7.978, -7.975, 10.17], [-1.594, -4.789, 10.169], [-1.591, -1.597, 10.135], [-4.782, -11.168, 10.133], [-7.98, -11.168, 10.129], [-6.386, -9.574, 10.068], [-6.386, -6.387, 10.083], [-6.384, -3.203, 10.067], [-3.19, -9.563, 10.066], [-3.192, -6.378, 10.083], [-3.194, -3.192, 10.068], [-3.193, 0.002, 10.047], [0.004, 0.002, 10.058], [-6.381, -9.617, 12.317], [-6.383, -6.405, 12.328], [-6.382, -3.2, 12.312], [-3.185, -9.565, 12.308], [-3.188, -6.362, 12.33], [-3.191, -3.148, 12.318], [-3.182, 0.003, 12.302], [0.006, 0.002, 12.335], [-4.784, -7.999, 12.414], [-4.79, -4.779, 12.417], [-4.805, -1.591, 12.342], [-7.976, -7.984, 12.424], [-1.599, -4.77, 12.418], [-1.571, -1.584, 12.335], [-4.763, -11.182, 12.334], [-7.993, -11.176, 12.336], [-9.488, -12.745, 15.139], [-12.77, -10.336, 15.121], [-9.586, -9.491, 15.126], [-9.606, -16.095, 15.135], [-12.769, -15.221, 15.13], [-15.892, -19.349, 15.143], [-12.825, -18.934, 15.157], [-11.203, -12.823, 18.052], [-8.104, -10.98, 18.443], [-11.351, -8.921, 18.291], [-11.374, -16.691, 18.311], [-14.507, -14.512, 18.405], [-11.129, -20.377, 18.286], [-14.364, -17.984, 18.372], [-13.29, -12.924, 21.405], [-10.097, -11.099, 21.405], [-6.905, -9.275, 21.405], [-13.29, -16.572, 21.405], [-10.097, -14.748, 21.405], [-13.29, -20.221, 21.405], [-10.097, -18.397, 21.405], [-9.033, -12.924, 24.425], [-12.226, -11.099, 24.425], [-9.033, -9.275, 24.425], [-9.033, -16.572, 24.425], [-12.226, -14.748, 24.425], [-15.418, -20.221, 24.425], [-12.226, -18.397, 24.425]]}, "structure_relaxed_by_DFT": {"cell_angstrom": [[-6.385, 0.0, 0.0], [-3.193, -12.77, 0.0], [0.0, 0.0, 29.925]], "elements": ["N", "N", "N", "N", "N", "N", "N", "N", "Hf", "Hf", "Hf", "Hf", "Hf", "Hf", "Hf", "Hf", "N", "N", "N", "N", "N", "N", "N", "N", "Hf", "Hf", "Hf", "Hf", "Hf", "Hf", "Hf", "Hf", "N", "N", "N", "N", "N", "N", "N", "N", "Hf", "Hf", "Hf", "Hf", "Hf", "Hf", "Hf", "Hf", "N", "N", "N", "N", "N", "N", "N", "N", "Hf", "Hf", "Hf", "Hf", "Hf", "Hf", "Hf", "Hf", "La", "La", "La", "La", "La", "La", "La", "La", "La", "La", "La", "La", "La", "La", "La", "La", "La", "La", "La", "La", "La", "La", "La", "La", "La", "La", "La", "La"], "positions_angstrom": [[-4.789, -7.982, 5.5], [-4.789, -4.789, 5.5], [-4.789, -1.597, 5.5], [-7.982, -7.982, 5.5], [-1.596, -4.789, 5.5], [-1.596, -1.597, 5.5], [-4.789, -11.175, 5.5], [-7.982, -11.175, 5.5], [-6.385, -9.578, 5.663], [-6.385, -6.386, 5.663], [-6.385, -3.193, 5.663], [-3.192, -9.578, 5.663], [-3.192, -6.386, 5.663], [-3.192, -3.193, 5.663], [-3.192, -0.0, 5.663], [-6.385, -0.0, 5.663], [-6.385, -9.578, 7.816], [-6.385, -6.385, 7.816], [-6.385, -3.193, 7.816], [-3.193, -9.578, 7.816], [-3.193, -6.385, 7.816], [-3.193, -3.193, 7.816], [-3.193, 0.0, 7.816], [0.0, 0.0, 7.816], [-4.789, -7.982, 7.816], [-4.789, -4.789, 7.816], [-4.789, -1.596, 7.816], [-7.982, -7.982, 7.816], [-1.596, -4.789, 7.816], [-1.596, -1.596, 7.816], [-4.789, -11.174, 7.816], [-7.982, -11.174, 7.816], [-4.786, -7.981, 10.142], [-4.788, -4.794, 10.142], [-4.792, -1.602, 10.11], [-7.981, -7.98, 10.139], [-1.593, -4.793, 10.144], [-1.589, -1.602, 10.114], [-4.782, -11.172, 10.115], [-7.984, -11.171, 10.113], [-6.383, -9.578, 10.092], [-6.383, -6.39, 10.104], [-6.383, -3.207, 10.081], [-3.191, -9.567, 10.081], [-3.191, -6.384, 10.103], [-3.19, -3.196, 10.092], [-3.19, -0.002, 10.053], [0.002, -0.002, 10.082], [-6.386, -9.634, 12.305], [-6.384, -6.42, 12.31], [-6.381, -3.202, 12.298], [-3.19, -9.577, 12.3], [-3.193, -6.356, 12.305], [-3.192, -3.144, 12.306], [-3.187, -0.003, 12.283], [0.005, -0.003, 12.337], [-4.789, -8.002, 12.421], [-4.781, -4.782, 12.42], [-4.787, -1.583, 12.338], [-7.974, -7.998, 12.417], [-1.595, -4.773, 12.422], [-1.587, -1.579, 12.343], [-4.779, -11.193, 12.344], [-7.984, -11.194, 12.341], [-9.518, -12.812, 15.116], [-12.767, -10.282, 15.088], [-9.558, -9.4, 15.053], [-9.54, -16.09, 15.044], [-12.77, -15.264, 15.086], [-15.972, -19.469, 15.067], [-12.754, -18.896, 15.052], [-11.319, -12.854, 18.381], [-8.093, -11.084, 18.444], [-11.293, -9.127, 18.474], [-11.259, -16.591, 18.43], [-14.419, -14.64, 18.472], [-11.272, -20.245, 18.47], [-14.464, -18.231, 18.455], [-13.403, -12.844, 21.4], [-10.21, -11.019, 21.4], [-7.018, -9.195, 21.4], [-13.403, -16.492, 21.4], [-10.21, -14.668, 21.4], [-13.403, -20.141, 21.4], [-10.21, -18.317, 21.4], [-9.146, -12.844, 24.42], [-12.338, -11.019, 24.42], [-9.146, -9.195, 24.42], [-9.146, -16.492, 24.42], [-12.338, -14.668, 24.42], [-15.531, -20.141, 24.42], [-12.338, -18.317, 24.42]]}, "work_of_adhesion_is_capped": "The calculated work to part is larger than the metal's own work of cohesion, so the work of adhesion is the latter. The work to part is the interface's, and a margin of under about 0.1 J/m² doesn't settle which would break first.", "notes_on_the_results": {"warnings": ["The first layer's atoms have moved sideways against one another by 0.5 Å in rms, so that layer has turned or rearranged under the rest of the film, and the results are for that structure. In PET-MAD this placing takes 1.65 J/m² to part, against a median of 1.65 for all 16."]}, "run_times": ["search of a film's placings with PET-MAD (92 atoms): 37 s on 16 vCPUs (AMD EPYC).", "r²SCAN+rVV10 relaxation of a slab, 5 runs (28 to 92 atoms): 78 to 581 s each on 16 vCPUs (AMD EPYC, Intel Xeon)."]}